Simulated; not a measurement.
{"formula": "C5H11GdO8", "space_group": "P2_1/m", "property": "refractive index and optical absorption", "method": {"name": "r²SCAN+rVV10 by independent particles, moved to HSE06's gap, without excitons, local fields, phonons or spin–orbit coupling", "program": "dft", "known_error": "We have no test on magnets, and in our tests on 54 other crystals with direct gaps over 1.2 eV, it missed the refractive index measured below the gap by 3% on average."}, "notes": ["The onsets share the error of HSE06's gap. In our tests on 19 crystals other than halides to which it gave over 6 eV, HSE06 missed the measured gap, mostly an edge of absorption, by 0.65 eV on average, and was usually too narrow.", "Coordinates of k are in the reciprocal axes of the conventional cell.", "The remaining notes are on the crystal's structure and ground state.", "The gap in r²SCAN+rVV10 is typically 20 to 30% too narrow, by our tests.", "r²SCAN+rVV10 can choose the wrong magnetic order, or give one to a crystal that really has none."], "caution": "The crystal's structure or ground state is in some doubt; see the notes after the results.", "values": {"refractive_index_at_long_wavelengths": 1.57, "electronic_permittivity": 2.48, "refractive_index_at_589_nm": 1.59, "refractive_index_at_589_nm_by_polarisation": {"along c": 1.53, "perpendicular to the bc plane": 1.54, "along b": 1.69}, "birefringence_at_long_wavelengths": 0.153, "birefringence_at_589_nm": 0.161, "abbe_number": 65, "onset_of_direct_absorption_at_1_per_μm_eV": 6.95, "onset_above_band_gap_eV": 0.13, "onset_of_direct_absorption_at_10_per_μm_eV": 7.63, "direct_absorption_at_589_nm_per_μm": 0, "efficiency_of_an_ideal_solar_cell_0.5_μm_thick_by_direct_absorption_percent": 0.0}, "structure": {"cell": {"a": 7.668, "b": 6.57, "c": 9.851, "beta": 109.73}, "sites": [["Gd", "2e", -0.0088, 0.25, 0.2507], ["H", "2e", 0.3922, 0.25, 0.9645], ["H", "2e", 0.4132, 0.25, 0.74], ["H", "2e", 0.8918, 0.25, 0.7213], ["H", "4f", 0.2193, 0.6283, 0.5536], ["H", "4f", 0.21, 0.6283, 0.0563], ["H", "4f", 0.4567, 0.6135, 0.3478], ["H", "4f", 0.4743, 0.6138, 0.8805], ["C", "2e", 0.0448, 0.25, 0.7574], ["C", "2e", 0.2783, 0.25, 0.1306], ["C", "2e", 0.293, 0.25, 0.5148], ["C", "2e", 0.4425, 0.25, 0.0823], ["C", "2e", 0.4607, 0.25, 0.6471], ["O", "2e", 0.7987, 0.25, 0.3939], ["O", "2e", 0.8037, 0.25, 0.0053], ["O", "4f", 0.1266, 0.0813, 0.7769], ["O", "4f", 0.207, 0.0834, 0.1519], ["O", "4f", 0.2201, 0.0835, 0.457]], "relaxed_in": "r²SCAN+rVV10", "starting_structure": "a measured one from the Crystallography Open Database"}, "ground_state": {"method": "r²SCAN+rVV10", "program": "dft", "energy_above_hull_meV_per_atom": 74, "magnetic_order": "ferromagnetic", "kind_of_order_is_decided_in_this_method": false}, "notes_on_the_results": {"notes": ["Every transition is moved up by 1.59 eV, which makes the least direct gap 6.89 eV, as in HSE06. The band gap in HSE06 is 6.82 eV, and without phonons nothing is absorbed between the two.", "The transition across r²SCAN+rVV10's least direct gap, at the zone-boundary point k = (0, 0, 0.5), is weak: its Kane energy 2|p|²/m is 0.01 eV, as a mean over polarisations. That is summed over the 2 transitions within about 0.03 eV of the lowest. The first transition at that point whose mean Kane energy is 1 eV or more lies 1.05 eV higher.", "Some polarisation reaches 1 per μm at 6.92 eV, and at 7.01 eV all of them do, a spread of 0.09 eV. The first polarisation lies along b and the last nearly perpendicular to the bc plane, 90° apart.", "Up to 14 eV, the mean ε₂, smoothed, has peaks of 3.1 at 8.5 eV, 2.7 at 10.5 eV and 1.8 at 11.3 eV.", "In a magnet one shift for all transitions is crude, and those within an ion's own shell, which colour many such crystals, are missing. Local fields would lower the index and the absorption most for light polarised perpendicular to its chains. r²SCAN+rVV10 misplaces the f levels of Gd, so the transitions from or to them are unreliable.", "The remaining notes are on the crystal's structure and ground state.", "Its volume ends 5% smaller than in the measured structure from which it began. The calculation leaves out thermal and zero-point expansion.", "The magnetic order is undecided, since the lowest states are too close to rank with confidence."]}, "run_times": {"this_property": ["HSE06 single point with band energies (50 atoms, 12 k-points, bands at 8 k-points, spin-polarised): 95 s on 16 vCPUs (AMD EPYC).", "r²SCAN+rVV10 single point with independent-particle optics, 2 runs (50 atoms, 80 k-points, spin-polarised): 85 s (1 k-point for the optics, 104 empty bands) and 26 min (141 empty bands) on 16 vCPUs (AMD EPYC).", "Together these used 7.7 vCPU-hours."]}}